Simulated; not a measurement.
{"formula": "Ho5Ir3", "space_group": "P6_3/mcm", "property": "orbital make-up of the electronic states", "method": {"name": "r²SCAN, with Löwdin's projections of the states", "program": "our DFT code", "known_error": "In our tests on 61 crystals, our DFT code and VASP agreed within 0.05 eV on a centre and 1 point on a share nine times in ten, but another choice of orbitals often changes a share by 10 to 60% of itself, and typically moves a centre by 0.1 eV, or by 0.3 for an early metal's d and 0.7 for a metal's p."}, "notes": ["Our DFT code projects the states on free atoms' orbitals, made orthogonal by Löwdin's method, and our own script averages over energy, so counts and shares are approximate.", "A shell's centre is the mean energy of the middle 80% of its filled states, over all its element's atoms, and its marks are the means around their 10% and 90% points. Its count includes its share of the bonds, so a formally empty shell has one too.", "Energies are from the Fermi level, and states are counted down to −12 eV, or −17 for Ho 5d. A shell may have gaps between its marks, so its centre is a mean and needn't be a level. Weight in a distant band can pull a mark far out, and the centre too.", "Densities of states are of both spins, and are converged to about 5%, except beside narrow peaks and in dips. Those at the Fermi level are averaged over about 0.1 eV, so beside a steep edge they take in its tail.", "The rest of the states lies in shells that aren't named, such as most elements' outer s, or in no orbital, as between the atoms. Most metals' empty p shells aren't projected on, so their neighbours' counts and shares take in part of that weight.", "The d shell of Ho is wide enough to take in part of the neighbours' states, so its weight in the filled states and at the Fermi level can be too high.", "These states are calculated without spin–orbit coupling, which would split Ir 5d.", "The remaining notes are on the crystal's structure and ground state.", "A real form can lie above another if it is made at high pressure or temperature. DFT can also misrank two forms, as r²SCAN puts rutile above anatase, and hcp Co above bcc.", "Ho is calculated as trivalent, with its 4f electrons held in the core, so their moment and levels are left out. Its PAW file is pslibrary's, regenerated with an added f projector that was set by agreement with VASP.", "The ground state's values with spin–orbit coupling are our DFT code's without it, plus the changes that VASP finds in r²SCAN, since our DFT code can't add it with our PAW files that hold 4f electrons in the core."], "structure": {"cell": {"a": 8.235, "c": 6.161}, "sites": [["Ho", "4d", "1/3", "2/3", 0], ["Ho", "6g", 0.2631, 0, 0.25], ["Ir", "6g", 0.6122, 0, 0.25]], "relaxed_in": "r²SCAN", "starting_structure": "a calculated one from the Materials Project"}, "values": {"filled_shells": {"Ho 5d": {"electrons_per_atom": 2.0, "centre_eV": -2.6, "lower_mark_eV": -4.3, "upper_mark_eV": -0.4}, "Ir 5d": {"electrons_per_atom": 8.1, "centre_eV": -2.71, "lower_mark_eV": -3.7, "upper_mark_eV": -1.7}}, "states_at_the_fermi_level_per_eV_per_atom": 0.54, "mean_states_per_eV_per_atom_in_ranges_from_the_fermi_level": {"−1.5 to 0 eV": 0.49, "−0.3 to 0 eV": 0.5, "0 to 0.3 eV": 0.67, "0 to 1.5 eV": 0.9}, "shares_at_the_fermi_level_percent": {"Ho 5d": 69, "Ir 5d": 14, "the rest": 17}, "states_at_the_fermi_level_per_eV_per_atom_of_its_element": {"Ho 5d": 0.6, "Ir 5d": 0.2}}, "ground_state": {"method": "r²SCAN", "program": "our DFT code", "energy_above_hull_meV_per_atom": 47, "magnetic_order_without_4f_moments": "none"}, "notes_on_the_results": {"notes": ["Within 1.5 eV of the Fermi level the density of states, per eV and atom and averaged over about 0.1 eV, is highest (1.40) at +1.30 eV. Within 1.5 eV of the Fermi level it is lowest (0.29) at −0.60 eV.", "The remaining notes are on the crystal's structure and ground state.", "The crystal lies 47 meV per atom above another structure of this formula, one from the Materials Project in space group P4/ncc."]}, "run_times": {"this_property": ["Our DFT code, r²SCAN single point with density of states (16 atoms, 150 k-points, 891-point k-mesh for the density of states): 42 s on 16 vCPUs (Intel Xeon)."]}}